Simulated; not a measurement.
{"formula": "Sc6Au5", "space_group": "Immm", "property": "electric field gradients and quadrupole couplings", "method": {"name": "r²SCAN", "program": "dft", "known_error": "These runs use's own PAW data, which differ from the ground state's."}, "notes": ["The gradients are for atoms at rest. Vzz is the tensor's principal value of largest size. A coupling is the size of eQVzz/h, for the isotope's tabulated quadrupole moment Q (Stone, IAEA, INDC(NDS)-0833, 2021). A site's number counts its element's sites in the structure's order.", "Spin–orbit coupling is left out, which can move the gradients at and beside Au. In our tests it moved some heavy elements' by next to nothing, and Bi's in Bi₂Se₃ by over half."], "caution": "Some of these results are doubtful; see the notes after them.", "structure": {"cell": {"a": 4.71, "b": 6.777, "c": 14.178}, "sites": [["Sc", "4g", 0, 0.2536, 0], ["Sc", "8l", 0, 0.2487, 0.3382], ["Au", "2b", 0, 0.5, 0.5], ["Au", "4i", 0, 0, 0.1761], ["Au", "4j", 0.5, 0, 0.3354]], "relaxed_in": "r²SCAN", "starting_structure": "a calculated one from the Alexandria database"}, "values": {"sites": {"Sc1": {"Vzz_1e21_V_per_m2": -2.01, "asymmetry": 0.75, "isotope": "45Sc", "quadrupole_coupling_size_MHz": 10.7, "highest_NQR_line_MHz": 2.15}, "Sc2": {"Vzz_1e21_V_per_m2": 2.4, "asymmetry": 0.32, "isotope": "45Sc", "quadrupole_coupling_size_MHz": 12.7, "highest_NQR_line_MHz": 2.7}, "Au1": {"Vzz_1e21_V_per_m2": -33.4, "asymmetry": 0.32, "Vzz_axis": "along b", "isotope": "197Au", "quadrupole_coupling_size_MHz": 441, "highest_NQR_line_MHz": 224}, "Au2": {"Vzz_1e21_V_per_m2": 4.08, "asymmetry": 0.26, "Vzz_axis": "along b", "isotope": "197Au", "quadrupole_coupling_size_MHz": 53.9, "highest_NQR_line_MHz": 27.3}, "Au3": {"Vzz_1e21_V_per_m2": 7.8, "asymmetry": 0.65, "Vzz_axis": "along b", "isotope": "197Au", "quadrupole_coupling_size_MHz": 103, "highest_NQR_line_MHz": 55.1}}}, "ground_state": {"method": "r²SCAN", "program": "dft", "energy_above_hull_meV_per_atom": 71, "magnetic_order": "none"}, "notes_on_the_results": {"notes": ["At Au2, a coarser mesh of k-points changes the gradient by 11%.", "At Au3, a coarser mesh of k-points changes the gradient by 5%.", "By Löwdin's projections in the DFT code, Au1's d orbitals hold 9.57 electrons, and dxy + dx²−y² − (dxz + dyz)/2 − dz² is +0.04, with z along the axis of Vzz; Au2's d orbitals hold 9.59 electrons, and dxy + dx²−y² − (dxz + dyz)/2 − dz² is 0.00, with z along the axis of Vzz; Au3's d orbitals hold 9.57 electrons, and dxy + dx²−y² − (dxz + dyz)/2 − dz² is −0.02, with z along the axis of Vzz. These counts move charge from anions to cations, so they compare only between sites with like neighbours, and to about 0.03 electron. A positive imbalance makes Vzz more positive, but uneven p orbitals, which aren't counted, often outweigh it.", "The gradient at Au1, Au2 and Au3 is less sure than the known error says. Those of linear gold(I) were 11 to 38% too small, and those of square-planar gold(III) up to 1.9 mm/s off, most of all where the measured one is near zero.", "At Sc1 and Sc2, a coarser mesh of k-points may change the gradient by up to a quarter, or by 0.04 × 10²¹ V/m² where it is small."]}, "run_times": {"this_property": ["r²SCAN single point with electric field gradients (11 atoms, 960 k-points): 2.4 min on 4 vCPUs (Intel Xeon).", "r²SCAN single point with electric field gradients on a coarser k-mesh as a check (11 atoms, 432 k-points): 18 s on 4 vCPUs (AMD EPYC).", "r²SCAN single point (11 atoms, 432 k-points): 16 s on 16 vCPUs (AMD EPYC).", "Together these used 15 vCPU-minutes."]}}